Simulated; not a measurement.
{"formula": "C16H15NOS", "space_group": "P1", "property": "band gap", "method": {"name": "HSE06, without phonons or spin–orbit coupling, but for the values that name the coupling", "program": "dft", "known_error": ""}, "notes": ["Coordinates of k are in the reciprocal axes of the conventional cell."], "structure": {"cell": {"a": 6.088, "b": 6.659, "c": 8.44, "alpha": 103, "beta": 94.94, "gamma": 109.94}, "sites": [["C", "1a", 0, 0, 0], ["C", "1a", 0.0222, 0.5587, 0.3701], ["C", "1a", 0.1121, 0.7506, 0.1091], ["C", "1a", 0.1406, 0.8754, 0.9877], ["C", "1a", 0.1866, 0.5207, 0.2728], ["C", "1a", 0.2305, 0.6132, 0.1421], ["C", "1a", 0.283, 0.2179, 0.6227], ["C", "1a", 0.2935, 0.859, 0.869], ["C", "1a", 0.3895, -0.0017, 0.7779], ["C", "1a", 0.454, 0.1849, 0.5026], ["C", "1a", 0.5509, 0.9526, 0.6663], ["C", "1a", 0.6041, 0.3829, 0.8556], ["C", "1a", 0.6578, 0.147, 0.5963], ["C", "1a", 0.7853, 0.3547, 0.7424], ["C", "1a", 0.8983, 0.6898, 0.3387], ["C", "1a", 0.9469, 0.7862, 0.2088], ["H", "1a", 0.1067, 0.0885, 0.578], ["H", "1a", 0.2801, 0.4168, 0.2998], ["H", "1a", 0.2679, 0.3795, 0.6355], ["H", "1a", 0.3445, 0.7152, 0.8508], ["H", "1a", 0.357, 0.5808, 0.0673], ["H", "1a", 0.3618, 0.0447, 0.3945], ["H", "1a", 0.5311, 0.3327, 0.4595], ["H", "1a", 0.5882, 0.5435, 0.8649], ["H", "1a", 0.6595, 0.3755, 0.9801], ["H", "1a", 0.7781, 0.1133, 0.5149], ["H", "1a", 0.7726, 0.7197, 0.4158], ["H", "1a", 0.851, 0.4995, 0.6945], ["H", "1a", 0.9392, 0.3423, 0.8103], ["H", "1a", 0.9916, 0.4844, 0.4718], ["H", "1a", 0.9894, 0.1082, 0.9244], ["O", "1a", 0.5947, 0.7826, 0.6358], ["N", "1a", 0.3653, 0.2082, 0.7899], ["S", "1a", 0.8294, 0.9678, 0.1502]], "relaxed_in": "r²SCAN+rVV10", "starting_structure": "a measured one from the Crystallography Open Database"}, "values": {"band_gap_eV": 2.86, "gap_type": "indirect", "valence_top_at": "zone-boundary point k = (0, 0.5, −0.5)", "conduction_bottom_at": "zone-boundary point k = (0.5, −0.5, 0)", "least_direct_gap_eV": 3.04, "least_direct_gap_at": "zone-boundary point k = (0, 0.5, −0.5)", "band_gap_with_spin_orbit_eV": 2.86}, "ground_state": {"method": "r²SCAN+rVV10", "program": "dft", "energy_above_hull_meV_per_atom": 196, "band_gap_eV": 2.05, "magnetic_order": "none"}, "notes_on_the_results": {"notes": ["Spin–orbit coupling doesn't change the gap in r²SCAN on this structure, and so is taken not to change HSE06's."]}, "run_times": {"this_property": ["HSE06 single point with band energies (34 atoms, 48 k-points, bands at 4 k-points): 35 s on 16 vCPUs (AMD EPYC).", "r²SCAN single point, 2 runs (34 atoms): 8 s (48 k-points) and 13 s (140 k-points) on 16 vCPUs (AMD EPYC).", "r²SCAN single point with band energies, 2 runs (34 atoms, 48 k-points): 11 s (bands at 44 k-points) and 17 s (bands at 130 k-points) on 16 vCPUs (AMD EPYC).", "r²SCAN+SOC single point with band energies (34 atoms, 48 k-points, with a search for the band edges over many further k-points): 83 s on 16 vCPUs (AMD EPYC).", "Together these used 45 vCPU-minutes.", "Of these, the runs added for a study of the band edges with spin–orbit coupling (methods run: r²SCAN, r²SCAN+SOC) used 35 vCPU-minutes.", "A calculation may also rest on runs that weren't added for it."]}}